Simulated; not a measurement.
{"formula": "La4Cu2N", "space_group": "C2/m", "property": "magnetic moments under pressure", "method": {"name": "r²SCAN, from cells of slightly less and more volume with the shape and atoms relaxed, at 0 K", "program": "dft", "known_error": "In our tests of r²SCAN on three strongly magnetic metals, the net moment's fall with pressure was within 12% of the measured one in two of them, but three times too small in YFe₂, and in 29 crystals whose d ln m/d ln V was 1 or more, another meta-GGA found no magnetic order in half, and typically differed by a factor of two in the rest."}, "caution": "The crystal's structure or ground state is in some doubt; see the notes after the results.", "structure": {"cell": {"a": 13.309, "b": 3.873, "c": 8.34, "beta": 125.59}, "sites": [["La", "4i", 0.0876, 0, 0.3676], ["La", "4i", 0.3512, 0, 0.939], ["Cu", "4i", 0.3869, 0, 0.3362], ["N", "2a", 0, 0, 0]], "relaxed_in": "r²SCAN", "starting_structure": "a calculated one from the Alexandria database"}, "values": {"log_moment_slope_with_log_volume": 1.58, "hydrostatic_bulk_modulus_GPa": 52.3}, "ground_state": {"method": "r²SCAN", "program": "dft", "energy_above_hull_meV_per_atom": 34, "magnetic_order": "ferromagnetic", "kind_of_order_is_decided_in_this_method": false}, "notes_on_the_results": {"notes": ["With 2% less and more volume (steps of 0.02 in ln V), and the shape and atoms relaxed, in the same magnetic order, the pressure changes by +1.08 and −1.01 GPa, which is a bulk modulus of 52.3 GPa. Each 1% of volume changes a by 0.46%, b by 0.30% and c by 0.29%, and the angles too.", "The integral of the spin density's size, which is 0.23 μB per atom, changes by −3.57% when squeezed and by +2.75% when stretched, so d ln m/d ln V is 1.58. The net moment changes by −0.019 and +0.016 μB per formula unit.", "The remaining notes are on the crystal's structure and ground state.", "The magnetic order is undecided, since a rougher run with opposed spins, which are slight within the atomic spheres, ended near or below parallel spins and wasn't followed up. DFT often gives a metal weak moments that the real one lacks, so this one's may not be real."]}, "run_times": {"this_property": ["r²SCAN relaxation in a fixed cell, 9 runs (7 atoms, 540 k-points, spin-polarised): from 27 s (2 steps) to 2.0 min (4 steps) on 16 vCPUs, summing to 10 min."]}}